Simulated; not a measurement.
{"material": "amorphous Hf₀.₆La₀.₄O₁.₈ on monolayer MoTe₂", "family": "amorphous insulators on monolayer channels", "design": {"channel": "MoTe2", "host": "Hf", "guest": "La", "share": 0.4, "nitrogen": 0}, "what": "one periodic stack of amorphous Hf₀.₆La₀.₄O₁.₈ and monolayer MoTe₂, with two interfaces", "formula": "Hf27La18Mo12H8O85Te24", "method": "A stack is periodic, with one perfect trigonal prismatic sheet of 12 formula units between the two faces of a film of the insulator. The film was melted and quenched alone by the learned potential PET-MAD, with every mass set to 25 u, and four hydrogens on each face, which extra anions balance (two H₂O in an oxide). Restraints kept it within 21 Å, the anions apart, and each hydrogen on an anion near its face. That potential, with D3's dispersion, laid the sheet on the film and set the stack's height. Then r²SCAN+rVV10 relaxed its atoms for up to about eight steps at Γ, and r²SCAN at one other k-point lined up the sheet and the film's middle by the potentials at their atoms. The insulator's edges are medians over 6 cells of the glass alone, which PET-MAD quenched and r²SCAN relaxed. They are from PBE0 with 1/ε∞ of exact exchange, in one snapshot of PET-MAD's zero-point and 300 K vibrations. The sheet is cut from the 2H crystal, as r²SCAN+rVV10 relaxes that. Its edges are the free sheet's in HSE06, each moved as spin–orbit coupling moves r²SCAN's. The code is our DFT code, but for the crystal, the spin–orbit shifts and the glass's ε∞, which are VASP's.", "check_against_measurements": {"summary": "This method failed its check, against 20 barriers for holes by photoemission on MoS₂ and WS₂ of one or more layers. A change of insulator was 1.31 eV off (root mean square), where 0.5 was allowed and predicting no change gives 1.28. The values were 1.0 eV off, and the worst, one each of TiO₂ and ZnO, 2.5 eV. Three changes of channel on silica were 0.95 eV off, against 0.57. Six conduction edges by internal photoemission were from 0.4 eV too low to 1.4 eV too high. These figures are from before hydrogen was tethered to the anions in the melt. The channel's gap, which the barrier for electrons subtracts, is unchecked, as are the density, the permittivity and the bonds.", "properties": {}}, "caveats": ["The barriers rest on the dipoles of the film's faces, which the potential and the assumed amount of hydrogen set, and the standard errors leave that out. The potential feels no long-range field, and nothing keeps a film unpolarised. So a stack's barriers are for the film's middle, between faces whose own can differ by 2 eV. An insulator that is grown on a sheet may meet it quite differently, and its screening of the sheet's gap isn't included.", "A stack has a gap if r²SCAN gives it over 0.3 eV at its one k-point. The others are averaged in, and the mean is unsound if they are the majority.", "By our own rule, a cell is partly crystallised if its cations' strongest Bragg peak is over half a perfect crystal's. Glassy ones have 0.15 to 0.4 of it, and some lie between.", "The hybrid's gaps of these glasses can miss those of real films by about 2 eV either way. Silica's is 9.9 eV against a measured 8.9 (Afanas'ev and Stesmans, 2000).", "The quick quench leaves defects in some films, such as molecules of water, or silicon with under four anions."], "this_stack": {"electron_barrier_ev": 2.706, "hole_barrier_ev": 1.754, "r2scan_gap_at_one_k_point_ev": 1.446}, "mean_of_all_stacks": {"electron_barrier_ev": 2.554, "hole_barrier_ev": 1.907, "percent_with_a_gap": 100.0}, "partly_crystallised": false, "strongest_bragg_peak_of_the_cations": 0.263, "closest_pair_across_without_hydrogen": {"atoms": "Te–O", "angstrom": 3.04}, "hydrogens_on_no_anion": 0, "oxygens_with_two_or_more_hydrogens": 1, "quench_ps": 15.0, "structure_from_learned_potential": {"lattice_angstrom": [[12.271, 0.0, 0.0], [-6.135, 10.627, 0.0], [0.0, 0.0, 24.344]], "sites_fractional": [["Mo", 0.1691, 0.6527, 0.069], ["Te", 0.834, 0.3186, 0.9957], ["Te", 0.8373, 0.319, 0.1399], ["Mo", 0.337, 0.9874, 0.0707], ["Te", 0.0033, 0.6563, 0.9968], ["Te", 0.0033, 0.6519, 0.144], ["Mo", 0.1694, 0.1536, 0.0691], ["Te", 0.8372, 0.8175, 0.9987], ["Te", 0.8363, 0.8195, 0.1449], ["Mo", 0.3374, 0.4854, 0.0675], ["Te", 0.0006, 0.1485, 0.9945], ["Te", 0.0036, 0.1547, 0.1432], ["Mo", 0.5018, 0.818, 0.0705], ["Te", 0.169, 0.4862, 0.9944], ["Te", 0.1698, 0.4832, 0.1402], ["Mo", 0.5034, 0.3202, 0.0696], ["Te", 0.1696, 0.985, 0.9969], ["Te", 0.1708, 0.9891, 0.1442], ["Mo", 0.6692, 0.6522, 0.071], ["Te", 0.3368, 0.3178, 0.9942], ["Te", 0.3361, 0.3207, 0.1423], ["Mo", 0.8366, 0.9859, 0.071], ["Te", 0.5055, 0.6542, 0.9956], ["Te", 0.5005, 0.6501, 0.1434], ["Mo", 0.6676, 0.1503, 0.0691], ["Te", 0.3371, 0.8212, 0.9962], ["Te", 0.3343, 0.8187, 0.1434], ["Mo", 0.837, 0.4881, 0.0695], ["Te", 0.5009, 0.1524, 0.9962], ["Te", 0.5052, 0.1546, 0.1442], ["Mo", 0.0045, 0.8204, 0.0717], ["Te", 0.6699, 0.4871, 0.9961], ["Te", 0.6705, 0.4858, 0.1438], ["Mo", 0.0028, 0.3172, 0.0675], ["Te", 0.669, 0.9816, 0.997], ["Te", 0.6689, 0.986, 0.1438], ["O", 0.4937, 0.0515, 0.4619], ["O", 0.8392, 0.4093, 0.5422], ["O", 0.8096, 0.2456, 0.2736], ["La", 0.1398, 0.4851, 0.8408], ["O", 0.5912, 0.2801, 0.5161], ["Hf", 0.321, 0.6542, 0.3584], ["Hf", 0.9675, 0.4133, 0.3165], ["O", 0.6948, 0.6544, 0.7355], ["La", 0.0815, 0.6828, 0.4073], ["La", 0.9344, 0.118, 0.8298], ["Hf", 0.1728, 0.4651, 0.4744], ["O", 0.5263, 0.6144, 0.4324], ["O", 0.9743, 0.5209, 0.8797], ["O", 0.3251, 0.3998, 0.6459], ["O", 0.0135, 0.466, 0.456], ["O", 0.1074, 0.1713, 0.6166], ["O", 0.665, 0.1025, 0.8837], ["O", 0.0071, 0.9346, 0.6647], ["Hf", 0.9337, 0.0167, 0.6089], ["Hf", 0.7818, 0.5747, 0.3679], ["O", 0.0649, 0.7351, 0.5059], ["Hf", 0.4429, 0.9664, 0.3814], ["O", 0.2307, 0.4435, 0.7607], ["O", 0.1504, 0.2965, 0.858], ["Hf", 0.4757, 0.212, 0.4466], ["O", 0.6045, 0.9278, 0.5269], ["La", 0.4553, 0.622, 0.7407], ["O", 0.8395, 0.6579, 0.8209], ["O", 0.6048, 0.4876, 0.3408], ["O", 0.7114, 0.2027, 0.6173], ["O", 0.3272, 0.8147, 0.3349], ["O", 0.1244, 0.5637, 0.3422], ["O", 0.0662, 0.3788, 0.5518], ["O", 0.7364, 0.3816, 0.8237], ["O", 0.0122, 0.4667, 0.2379], ["O", 0.9084, 0.2886, 0.8218], ["O", 0.384, 0.9877, 0.6816], ["O", 0.6064, 0.7583, 0.8082], ["O", 0.3055, 0.4362, 0.5242], ["O", 0.4413, 0.1315, 0.3695], ["O", 0.6424, 0.3909, 0.6404], ["La", 0.8744, 0.7483, 0.5044], ["Hf", 0.7166, 0.2064, 0.811], ["O", 0.4376, 0.4395, 0.7971], ["O", 0.7616, 0.8974, 0.6505], ["Hf", 0.8883, 0.2628, 0.5721], ["O", 0.0278, 0.8852, 0.4353], ["La", 0.3862, 0.7999, 0.4969], ["O", 0.5476, 0.9166, 0.6255], ["O", 0.0712, 0.9671, 0.5477], ["O", 0.7643, 0.8682, 0.3272], ["O", 0.499, 0.6675, 0.6459], ["La", 0.2082, 0.9665, 0.6245], ["O", 0.4912, 0.8209, 0.4054], ["O", 0.3449, 0.6679, 0.8637], ["La", 0.1748, 0.2055, 0.5267], ["Hf", 0.424, 0.3011, 0.6423], ["O", 0.7851, 0.1919, 0.4978], ["La", 0.5243, 0.0841, 0.5642], ["La", 0.0508, 0.5878, 0.5747], ["O", 0.5143, 0.088, 0.793], ["O", 0.262, 0.1387, 0.6869], ["O", 0.3102, 0.3038, 0.3382], ["O", 0.9458, 0.3998, 0.6407], ["La", 0.1076, 0.3312, 0.6749], ["O", 0.0798, 0.6018, 0.7801], ["O", 0.8925, 0.1509, 0.641], ["Hf", 0.1452, 0.2595, 0.37], ["Hf", 0.4951, 0.5138, 0.5016], ["O", 0.2907, 0.121, 0.4756], ["O", 0.6786, 0.5644, 0.5056], ["La", 0.6149, 0.4439, 0.7702], ["Hf", 0.625, 0.7724, 0.3851], ["O", 0.7642, 0.9537, 0.4219], ["O", 0.1862, 0.9212, 0.7445], ["Hf", 0.2552, 0.3025, 0.7972], ["O", 0.2585, 0.1381, 0.7944], ["O", 0.8577, 0.5533, 0.4367], ["O", 0.7334, 0.2375, 0.7286], ["O", 0.4954, 0.6676, 0.5422], ["Hf", 0.8186, 0.3606, 0.4534], ["O", 0.0853, 0.1871, 0.7519], ["La", 0.6913, 0.0381, 0.6894], ["Hf", 0.6844, 0.444, 0.5594], ["O", 0.7278, 0.0438, 0.789], ["Hf", 0.7775, 0.7783, 0.801], ["Hf", 0.9207, 0.8786, 0.3699], ["O", 0.5032, 0.424, 0.5736], ["O", 0.2307, 0.5707, 0.6535], ["O", 0.4865, 0.2717, 0.7185], ["O", 0.2534, 0.6443, 0.4364], ["O", 0.3096, 0.6438, 0.2622], ["O", 0.6087, 0.0565, 0.3412], ["O", 0.016, 0.0702, 0.3597], ["O", 0.081, 0.7334, 0.6475], ["Hf", 0.1052, 0.0294, 0.7369], ["O", 0.7701, 0.7326, 0.4104], ["Hf", 0.3786, 0.0869, 0.7442], ["O", 0.791, 0.8815, 0.5464], ["La", 0.82, 0.0921, 0.3384], ["O", 0.2663, 0.8754, 0.4318], ["O", 0.0335, 0.2901, 0.3237], ["La", 0.8766, 0.7067, 0.6725], ["Hf", 0.773, 0.0166, 0.4955], ["Hf", 0.4421, 0.464, 0.3714], ["O", 0.2485, 0.6127, 0.542], ["O", 0.4154, 0.785, 0.756], ["O", 0.8256, 0.9019, 0.8701], ["O", 0.1099, 0.2754, 0.4501], ["Hf", 0.3436, 0.5532, 0.5988], ["O", 0.8412, 0.2861, 0.3815], ["O", 0.9322, 0.1209, 0.5397], ["La", 0.2296, 0.7463, 0.7131], ["O", 0.8401, 0.6159, 0.5897], ["O", 0.3017, 0.9193, 0.5471], ["O", 0.6559, 0.3284, 0.412], ["O", 0.8351, 0.5117, 0.7245], ["O", 0.9254, 0.9303, 0.7716], ["Hf", 0.9042, 0.5428, 0.8057], ["La", 0.5245, 0.8855, 0.8321], ["O", 0.4459, 0.3722, 0.4432], ["O", 0.8351, 0.4714, 0.3242], ["O", 0.2688, 0.4648, 0.3934], ["Hf", 0.6158, 0.8151, 0.595], ["La", 0.6374, 0.26, 0.3241], ["O", 0.4782, 0.6412, 0.3344], ["Hf", 0.1859, 0.9332, 0.488], ["Hf", 0.7787, 0.3577, 0.6701], ["O", 0.9352, 0.7356, 0.3394], ["O", 0.3842, 0.1643, 0.5927], ["H", 0.3867, 0.6497, 0.2488], ["H", 0.0935, 0.542, 0.2381], ["H", 0.8227, 0.2536, 0.2343], ["H", 0.3223, 0.7288, 0.2603], ["H", 0.3747, 0.6493, 0.8972], ["H", 0.6351, 0.1295, 0.9145], ["H", 0.9135, 0.4568, 0.9038], ["H", 0.7848, 0.8751, 0.9053]]}, "structure_after_r2scan": {"lattice_angstrom": [[12.271, 0.0, 0.0], [-6.135, 10.627, 0.0], [0.0, 0.0, 24.344]], "sites_fractional": [["Mo", 0.1903, 0.6423, 0.0719], ["Te", 0.8662, 0.3197, 0.0023], ["Te", 0.8678, 0.3189, 0.138], ["Mo", 0.367, 0.9993, 0.0723], ["Te", 0.0367, 0.6577, 0.9966], ["Te", 0.0359, 0.6541, 0.1489], ["Mo", 0.1898, 0.1423, 0.0716], ["Te", 0.8688, 0.8189, 0.0045], ["Te", 0.8681, 0.8194, 0.1427], ["Mo", 0.3684, 0.4973, 0.0702], ["Te", 0.0323, 0.1498, 0.9951], ["Te", 0.0352, 0.1551, 0.1482], ["Mo", 0.5451, 0.8187, 0.0727], ["Te", 0.2007, 0.4874, 0.9946], ["Te", 0.2012, 0.4836, 0.1462], ["Mo", 0.5473, 0.3221, 0.072], ["Te", 0.2006, 0.9866, 0.9957], ["Te", 0.202, 0.9892, 0.1492], ["Mo", 0.6897, 0.6413, 0.0729], ["Te", 0.3683, 0.3193, 0.0018], ["Te", 0.3683, 0.321, 0.1406], ["Mo", 0.8682, 0.9968, 0.073], ["Te", 0.5365, 0.6546, 0.9956], ["Te", 0.5319, 0.6509, 0.1484], ["Mo", 0.6883, 0.1397, 0.0709], ["Te", 0.3692, 0.8219, 0.0031], ["Te", 0.3673, 0.8213, 0.1411], ["Mo", 0.869, 0.5001, 0.0719], ["Te", 0.5324, 0.1542, 0.9966], ["Te", 0.5361, 0.1548, 0.148], ["Mo", 0.0478, 0.822, 0.0733], ["Te", 0.7023, 0.4884, 0.9956], ["Te", 0.7027, 0.4869, 0.1491], ["Mo", 0.0455, 0.3187, 0.0702], ["Te", 0.7015, 0.9825, 0.9968], ["Te", 0.7009, 0.9866, 0.1487], ["O", 0.4892, 0.0603, 0.4584], ["O", 0.8313, 0.4092, 0.5441], ["O", 0.8048, 0.2451, 0.2721], ["La", 0.1281, 0.4772, 0.8391], ["O", 0.5989, 0.2933, 0.5078], ["Hf", 0.3084, 0.6529, 0.3601], ["Hf", 0.9574, 0.4113, 0.3176], ["O", 0.6892, 0.6569, 0.7368], ["La", 0.0664, 0.68, 0.4095], ["La", 0.925, 0.1129, 0.8235], ["Hf", 0.1606, 0.4615, 0.475], ["O", 0.5146, 0.6148, 0.4311], ["O", 0.9658, 0.5156, 0.8806], ["O", 0.3127, 0.3946, 0.6421], ["O", 0.9983, 0.457, 0.4581], ["O", 0.0924, 0.1643, 0.6201], ["O", 0.6697, 0.1003, 0.8828], ["O", 0.992, 0.9301, 0.6635], ["Hf", 0.9115, 0.0221, 0.6153], ["Hf", 0.7625, 0.5615, 0.3703], ["O", 0.0608, 0.7361, 0.5058], ["Hf", 0.4347, 0.9661, 0.3799], ["O", 0.2219, 0.4412, 0.7593], ["O", 0.1424, 0.2918, 0.8556], ["Hf", 0.4686, 0.219, 0.441], ["O", 0.5975, 0.9288, 0.5245], ["La", 0.4527, 0.6253, 0.742], ["O", 0.831, 0.6543, 0.8228], ["O", 0.5917, 0.4925, 0.3383], ["O", 0.6959, 0.2001, 0.6165], ["O", 0.3225, 0.8164, 0.3314], ["O", 0.1122, 0.5628, 0.3434], ["O", 0.0589, 0.377, 0.5558], ["O", 0.7294, 0.3794, 0.8255], ["O", 0.0159, 0.4628, 0.2389], ["O", 0.9036, 0.2893, 0.8163], ["O", 0.4054, 0.0107, 0.6802], ["O", 0.6013, 0.7553, 0.8128], ["O", 0.2967, 0.4353, 0.5234], ["O", 0.4351, 0.1334, 0.366], ["O", 0.6342, 0.3948, 0.6393], ["La", 0.8721, 0.7549, 0.5055], ["Hf", 0.7114, 0.2065, 0.81], ["O", 0.4296, 0.4396, 0.7971], ["O", 0.7333, 0.9085, 0.6534], ["Hf", 0.8778, 0.2633, 0.5734], ["O", 0.0214, 0.8792, 0.4329], ["La", 0.3745, 0.7974, 0.4979], ["O", 0.5072, 0.8955, 0.6173], ["O", 0.078, 0.9702, 0.5437], ["O", 0.7533, 0.8649, 0.3269], ["O", 0.4915, 0.6626, 0.6455], ["La", 0.2034, 0.9669, 0.6222], ["O", 0.4783, 0.8198, 0.4057], ["O", 0.3427, 0.6584, 0.8504], ["La", 0.1664, 0.2041, 0.5306], ["Hf", 0.4173, 0.3019, 0.6407], ["O", 0.7729, 0.1892, 0.4992], ["La", 0.5198, 0.0912, 0.5573], ["La", 0.0418, 0.586, 0.5748], ["O", 0.5057, 0.0855, 0.7945], ["O", 0.2583, 0.1393, 0.6841], ["O", 0.2977, 0.3016, 0.3385], ["O", 0.9334, 0.4019, 0.6423], ["La", 0.0954, 0.3318, 0.6742], ["O", 0.0739, 0.6026, 0.7806], ["O", 0.883, 0.1608, 0.6437], ["Hf", 0.1333, 0.2537, 0.372], ["Hf", 0.4863, 0.5154, 0.5005], ["O", 0.2856, 0.1259, 0.471], ["O", 0.6714, 0.5727, 0.5067], ["La", 0.6096, 0.4452, 0.7719], ["Hf", 0.6141, 0.7722, 0.3848], ["O", 0.7526, 0.9535, 0.422], ["O", 0.1884, 0.9236, 0.7382], ["Hf", 0.2482, 0.3013, 0.7946], ["O", 0.2509, 0.1358, 0.7922], ["O", 0.8461, 0.5497, 0.4398], ["O", 0.7101, 0.2327, 0.7286], ["O", 0.4835, 0.6667, 0.541], ["Hf", 0.8014, 0.3578, 0.4548], ["O", 0.0792, 0.1836, 0.7492], ["La", 0.6214, 0.017, 0.6914], ["Hf", 0.6788, 0.4501, 0.5583], ["O", 0.7163, 0.0411, 0.7862], ["Hf", 0.7731, 0.7775, 0.8031], ["Hf", 0.9081, 0.8701, 0.3691], ["O", 0.4955, 0.4228, 0.5711], ["O", 0.225, 0.5732, 0.6546], ["O", 0.4808, 0.2769, 0.7184], ["O", 0.2401, 0.6403, 0.4374], ["O", 0.2978, 0.6546, 0.2615], ["O", 0.601, 0.0535, 0.3395], ["O", 0.0046, 0.0654, 0.3609], ["O", 0.0797, 0.7352, 0.6486], ["Hf", 0.1, 0.0279, 0.7337], ["O", 0.7595, 0.7321, 0.4116], ["Hf", 0.3762, 0.0925, 0.7437], ["O", 0.7827, 0.8823, 0.5499], ["La", 0.8117, 0.0897, 0.3381], ["O", 0.2619, 0.8736, 0.4296], ["O", 0.0207, 0.2866, 0.3277], ["La", 0.8715, 0.7034, 0.6737], ["Hf", 0.766, 0.0173, 0.496], ["Hf", 0.4287, 0.4644, 0.3699], ["O", 0.2372, 0.6092, 0.5422], ["O", 0.4371, 0.8126, 0.7468], ["O", 0.8254, 0.9062, 0.8713], ["O", 0.1011, 0.2714, 0.4522], ["Hf", 0.3343, 0.5518, 0.5986], ["O", 0.8253, 0.2838, 0.382], ["O", 0.9216, 0.1204, 0.5431], ["La", 0.2232, 0.7406, 0.7128], ["O", 0.8348, 0.6186, 0.5893], ["O", 0.2975, 0.9243, 0.5444], ["O", 0.6492, 0.3443, 0.4056], ["O", 0.825, 0.5078, 0.726], ["O", 0.9245, 0.9254, 0.7723], ["Hf", 0.8968, 0.5406, 0.8064], ["La", 0.5214, 0.8894, 0.8313], ["O", 0.4396, 0.3763, 0.4412], ["O", 0.8259, 0.4705, 0.3232], ["O", 0.2557, 0.4626, 0.3935], ["Hf", 0.6014, 0.8141, 0.5943], ["La", 0.633, 0.257, 0.3206], ["O", 0.464, 0.6417, 0.3337], ["Hf", 0.1839, 0.9388, 0.4847], ["Hf", 0.7635, 0.3519, 0.6696], ["O", 0.9184, 0.7241, 0.3411], ["O", 0.3777, 0.1686, 0.5889], ["H", 0.3796, 0.6648, 0.2535], ["H", 0.0999, 0.5339, 0.2428], ["H", 0.8263, 0.2575, 0.2335], ["H", 0.313, 0.7405, 0.2722], ["H", 0.3906, 0.632, 0.8728], ["H", 0.6435, 0.1282, 0.9147], ["H", 0.9021, 0.4525, 0.9041], ["H", 0.7773, 0.8871, 0.9047]]}, "definitions": "The barrier for holes is the channel's valence edge less the insulator's, and that for electrons is the insulator's conduction edge less the channel's. By our own rule, the glass's valence edge passes over one filled level for every 20 anions, which in oxides usually puts it 0.2 to 0.7 eV under the highest, and with nitrogen can put it further. Its conduction edge passes over up to as many empty levels that are spread over fewer than ten atoms.", "run_times": ["r²SCAN and HSE06 on the channel in our DFT code, 2 runs (3 to 12 atoms): 17 to 235 s each on 16 vCPUs (AMD EPYC, Intel Xeon).", "melt, quench and vibrations of the glass with PET-MAD, 6 runs (98 atoms): 1,473 to 1,861 s each on 4 vCPUs (AMD EPYC).", "r²SCAN relaxation of the glass in our DFT code, 6 runs (98 atoms): 194 to 507 s each on 16 vCPUs (AMD EPYC, Intel Xeon).", "levels of the glass in our DFT code, once with HSE06 and twice with dielectric-dependent PBE0, 6 runs (98 atoms): 481 to 1,260 s each on 16 vCPUs (AMD EPYC, Intel Xeon).", "melt and quench of the film with PET-MAD, 16 runs (138 atoms): 2,335 to 3,879 s each on 4 vCPUs (AMD EPYC).", "relaxation of the sheet on the film with PET-MAD and D3, 16 runs (174 atoms): 405 to 807 s each on 4 vCPUs (AMD EPYC).", "r²SCAN+rVV10 relaxation of the stack in our DFT code, 16 runs (174 atoms): 125 to 255 s each on 16 vCPUs (AMD EPYC, Intel Xeon)."]}